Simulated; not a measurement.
{"formula": "SiAsS3", "space_group": "C2/m", "property": "band gap under pressure", "method": {"name": "r²SCAN+rVV10, from cells of slightly less and more volume with the shape and atoms relaxed, at 0 K", "program": "dft", "known_error": "In our tests of r²SCAN on nine mostly stiff crystals without moments, the gap's dE/d ln V was on average 1.0 eV from the measured one and its dE/dP 7 meV per GPa, though a soft crystal's error per GPa can be many times that."}, "notes": ["Its molecules, chains or layers are only weakly bound to one another, so the modulus, and any slope per GPa, is rough.", "The remaining notes are on the crystal's structure and ground state.", "The gap in r²SCAN+rVV10 is typically 20 to 30% too narrow, by our tests."], "caution": "Some of these results are doubtful; see the notes after them.", "values": {"gap_slope_with_pressure_meV_per_GPa": 60.6, "gap_slope_with_log_volume_eV": -1.06, "least_direct_gap_slope_with_log_volume_eV": -0.94, "hydrostatic_bulk_modulus_GPa": 17.5}, "structure": {"cell": {"a": 13.518, "b": 3.459, "c": 9.608, "beta": 96.92}, "sites": [["Si", "4i", 0.0934, 0, 0.3086], ["As", "4i", 0.4088, 0, 0.0438], ["S", "4i", 0.0616, 0, 0.7626], ["S", "4i", 0.1726, 0, 0.1316], ["S", "4i", 0.3669, 0, 0.5594]], "relaxed_in": "r²SCAN+rVV10", "starting_structure": "a calculated one from the Alexandria database"}, "ground_state": {"method": "r²SCAN+rVV10", "program": "dft", "energy_above_hull_meV_per_atom": 97, "band_gap_eV": 1.93, "magnetic_order": "none"}, "notes_on_the_results": {"notes": ["With 2% less and more volume (steps of 0.02 in ln V), and the shape and atoms relaxed, the pressure changes by +0.39 and −0.31 GPa, which is a bulk modulus of 17.5 GPa. Each 1% of volume changes a by 0.42%, b by 0.05% and c by 0.46%, and the angles too.", "The r²SCAN+rVV10 gap changes by +25 meV when squeezed and by −18 meV when stretched, so dE/d ln V is −1.06 eV and dE/dP is 60.6 meV per GPa.", "The least direct gap changes by +22 meV when squeezed and by −15 meV when stretched, so its dE/d ln V is −0.94 eV and its dE/dP is 53.9 meV per GPa.", "A slope of under 1 eV in the volume is within the method's error, so even its sign is unsure."]}, "run_times": {"this_property": ["r²SCAN+rVV10 relaxation in a fixed cell, 7 runs (10 atoms, 180 k-points): from 10 s (4 steps) to 24 s (6 steps) on 16 vCPUs (AMD EPYC), summing to 1.9 min.", "r²SCAN+rVV10 single point with band energies, 3 runs (10 atoms, bands at 37 k-points): from 9 s (60 k-points) to 11 s (40 k-points) on 4 vCPUs (AMD EPYC), summing to 29 s.", "Together these used 32 vCPU-minutes."]}}